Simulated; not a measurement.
{"material": "amorphous Lu₂O₃ on SiGe", "family": "amorphous insulators on silicon, germanium and other cubic channels", "design": {"channel": "SiGe", "host": "Lu", "guest": null, "share": 0.2, "nitrogen": 0}, "what": "one periodic stack of amorphous Lu₂O₃ and SiGe(001), with two interfaces", "formula": "Lu46Ge44O85Si44", "method": "A stack is periodic, with two abrupt interfaces on SiGe(001), and has no native oxide, interlayer, hydrogen or fixed charge. The insulator has just enough extra anions to take the electrons of the faces' cut bonds. The channel is an unstrained, ordered cell of eight atoms, and not a random alloy. The insulator was melted and quenched between the faces by the learned potential PET-MAD, with every mass set to 25 u, under restraints that keep the channel whole, its back bonds free of anions, the anions apart and the film unpolarised. Then r²SCAN relaxed it for up to about eight steps at one k-point, with the channel's inner planes held, and lined up the two sides by the potentials at their atoms. The insulator's edges are medians over 6 cells of the glass alone, which PET-MAD quenched and r²SCAN relaxed. They are from PBE0 with 1/ε∞ of exact exchange, in one snapshot of PET-MAD's zero-point and 300 K vibrations. The channel's edges are HSE06's at r²SCAN's lattice, with the valence edge raised as spin–orbit coupling raises r²SCAN's. The code is our DFT code, but for the channel's lattice and spin–orbit shift and the glass's ε∞, which are VASP's.", "check_against_measurements": {"summary": "This method failed its check, against internal photoemission from one group on 12 channels and photoemission from seven groups on silicon. Between channels, a change in the insulator's conduction edge over the channel's valence edge was 0.68 eV off (root mean square), where 0.5 was allowed and predicting no change gives 0.70. A change of insulator was 0.69 eV off for electrons, against 0.64, and 0.87 for holes, against 0.92. Without silica, both were about twice as far off as predicting no change. Against internal photoemission, the conduction edges of insulators other than silica lay 0.5 eV too low on silicon, on average, and 0.5 eV too high on germanium. Barriers for holes were 0.7 eV too high on average, and Al₂O₃'s and HfO₂'s on silicon 0.9 to 2.3 eV too high. Nine of the alloy channels weren't compared, SiGe among them. The channel's gap, which the barrier for electrons subtracts, is unchecked, as are the density, the permittivity and the bonds.", "properties": {}}, "caveats": ["The potential feels no long-range field, and it sets where the ions near the interface end up, and so the interface's dipole. Melting eight pairs again in r²SCAN moved their mean barriers by up to 0.7 eV, and the standard errors leave that out.", "A stack has a gap if r²SCAN gives it over 0.3 eV at its one k-point. The others are averaged in, and the mean is unsound if they are the majority.", "By our own rule, a cell is partly crystallised if its cations' strongest Bragg peak is over half a perfect crystal's. Glassy ones have 0.15 to 0.4 of it, and some lie between.", "The hybrid's gaps of these glasses can miss those of real films by about 2 eV either way. Silica's is 9.9 eV against a measured 8.9 (Afanas'ev and Stesmans, 2000)."], "this_stack": {"electron_barrier_ev": 2.145, "hole_barrier_ev": 2.469, "r2scan_gap_at_one_k_point_ev": 0.892}, "mean_of_all_stacks": {"electron_barrier_ev": 2.129, "hole_barrier_ev": 2.485, "percent_with_a_gap": 90.0}, "partly_crystallised": false, "strongest_bragg_peak_of_the_cations": 0.19, "mean_atom_of_the_channel_faces": {"bonds_to_insulator_anions": 2.125, "bonds_to_insulator_cations": 0.0, "bonds_along_the_face": 0.0, "share_with_under_four_bonds": 0.0}, "largest_force_left_ev_angstrom": 0.033, "quench_ps": 13.8, "structure_from_learned_potential": {"lattice_angstrom": [[11.106, 0.0, 0.0], [0.0, 11.106, 0.0], [0.0, 0.0, 30.229]], "sites_fractional": [["Si", 0.0016, 0.9679, 0.4529], ["Ge", 0.2643, 0.2832, 0.4584], ["Si", 0.9962, 0.4582, 0.4615], ["Ge", 0.2681, 0.7678, 0.4543], ["Si", 0.5006, 0.9671, 0.4597], ["Ge", 0.77, 0.2588, 0.4648], ["Si", 0.4644, 0.496, 0.4864], ["Ge", 0.7722, 0.7667, 0.4551], ["Si", 0.1213, 0.372, 0.4087], ["Ge", 0.3957, 0.131, 0.4188], ["Si", 0.1317, 0.8714, 0.4061], ["Ge", 0.3951, 0.6127, 0.4172], ["Si", 0.6158, 0.3852, 0.4237], ["Ge", 0.8883, 0.1247, 0.4153], ["Si", 0.624, 0.8683, 0.4087], ["Ge", 0.8908, 0.6128, 0.4173], ["Si", 0.0021, 0.2453, 0.3659], ["Ge", 0.257, 0.0117, 0.3682], ["Si", 0.0025, 0.743, 0.367], ["Ge", 0.2509, 0.5061, 0.3683], ["Si", 0.5136, 0.2562, 0.3706], ["Ge", 0.7501, 0.0056, 0.3681], ["Si", 0.5007, 0.7439, 0.3663], ["Ge", 0.7447, 0.4982, 0.3717], ["Si", 0.1223, 0.125, 0.3215], ["Ge", 0.3778, 0.375, 0.3215], ["Si", 0.1223, 0.625, 0.3215], ["Ge", 0.3778, 0.875, 0.3215], ["Si", 0.6223, 0.125, 0.3215], ["Ge", 0.8778, 0.375, 0.3215], ["Si", 0.6223, 0.625, 0.3215], ["Ge", 0.8778, 0.875, 0.3215], ["Si", 0.0027, 0.0, 0.2755], ["Ge", 0.2472, 0.25, 0.2755], ["Si", 0.0027, 0.5, 0.2755], ["Ge", 0.2472, 0.75, 0.2755], ["Si", 0.5027, 0.0, 0.2755], ["Ge", 0.7472, 0.25, 0.2755], ["Si", 0.5027, 0.5, 0.2755], ["Ge", 0.7472, 0.75, 0.2755], ["Si", 0.1223, 0.375, 0.2296], ["Ge", 0.3778, 0.125, 0.2296], ["Si", 0.1223, 0.875, 0.2296], ["Ge", 0.3778, 0.625, 0.2296], ["Si", 0.6223, 0.375, 0.2296], ["Ge", 0.8778, 0.125, 0.2296], ["Si", 0.6223, 0.875, 0.2296], ["Ge", 0.8778, 0.625, 0.2296], ["Si", 0.0027, 0.25, 0.1837], ["Ge", 0.2472, 0.0, 0.1837], ["Si", 0.0027, 0.75, 0.1837], ["Ge", 0.2472, 0.5, 0.1837], ["Si", 0.5027, 0.25, 0.1837], ["Ge", 0.7472, 0.0, 0.1837], ["Si", 0.5027, 0.75, 0.1837], ["Ge", 0.7472, 0.5, 0.1837], ["Si", 0.1223, 0.125, 0.1378], ["Ge", 0.3778, 0.375, 0.1378], ["Si", 0.1223, 0.625, 0.1378], ["Ge", 0.3778, 0.875, 0.1378], ["Si", 0.6223, 0.125, 0.1378], ["Ge", 0.8778, 0.375, 0.1378], ["Si", 0.6223, 0.625, 0.1378], ["Ge", 0.8778, 0.875, 0.1378], ["Si", 0.9994, 0.0041, 0.0926], ["Ge", 0.2466, 0.2487, 0.096], ["Si", 0.9968, 0.5068, 0.0917], ["Ge", 0.244, 0.751, 0.0898], ["Si", 0.5025, 0.0018, 0.0903], ["Ge", 0.7426, 0.2545, 0.0885], ["Si", 0.4999, 0.5045, 0.0916], ["Ge", 0.7414, 0.757, 0.0902], ["Si", 0.1204, 0.371, 0.0532], ["Ge", 0.3782, 0.1379, 0.0483], ["Si", 0.1085, 0.8781, 0.045], ["Ge", 0.393, 0.644, 0.0449], ["Si", 0.6119, 0.382, 0.0416], ["Ge", 0.8849, 0.1323, 0.0452], ["Si", 0.6117, 0.8761, 0.0408], ["Ge", 0.8791, 0.6394, 0.0436], ["Si", 0.0244, 0.2468, 0.0016], ["Ge", 0.2265, 0.0266, 0.0066], ["Si", 0.977, 0.7815, 0.992], ["Ge", 0.2624, 0.4879, 0.0139], ["Si", 0.4655, 0.2783, 0.997], ["Ge", 0.7694, 0.9931, 0.0001], ["Si", 0.5129, 0.7531, 0.9801], ["Ge", 0.7213, 0.5395, 0.0002], ["O", 0.478, 0.6887, 0.8131], ["O", 0.4773, 0.3425, 0.7882], ["Lu", 0.9908, 0.0216, 0.8237], ["Lu", 0.3056, 0.704, 0.6613], ["O", 0.8958, 0.3643, 0.4846], ["O", 0.0107, 0.1707, 0.7781], ["Lu", 0.294, 0.6104, 0.8048], ["O", 0.4815, 0.5149, 0.8916], ["O", 0.4757, 0.6257, 0.6491], ["O", 0.5045, 0.1893, 0.9579], ["O", 0.2687, 0.6484, 0.876], ["O", 0.5831, 0.9648, 0.5037], ["Lu", 0.1294, 0.1062, 0.7246], ["Lu", 0.7783, 0.1645, 0.8841], ["O", 0.1221, 0.773, 0.6798], ["O", 0.8431, 0.6626, 0.6477], ["O", 0.3362, 0.4139, 0.4875], ["O", 0.8828, 0.8877, 0.4693], ["Lu", 0.857, 0.0003, 0.5336], ["O", 0.1773, 0.5244, 0.9649], ["Lu", 0.1187, 0.4525, 0.7363], ["Lu", 0.2219, 0.8131, 0.9133], ["O", 0.5427, 0.4186, 0.5214], ["O", 0.0128, 0.9274, 0.7598], ["Lu", 0.7366, 0.8811, 0.9052], ["O", 0.0007, 0.4783, 0.8724], ["Lu", 0.673, 0.6784, 0.799], ["O", 0.3544, 0.6455, 0.7339], ["O", 0.4649, 0.865, 0.6869], ["O", 0.0806, 0.4866, 0.5041], ["Lu", 0.6564, 0.0178, 0.8045], ["O", 0.4712, 0.9978, 0.7837], ["Lu", 0.256, 0.3698, 0.6456], ["Lu", 0.9935, 0.5056, 0.9394], ["O", 0.0655, 0.9945, 0.5007], ["O", 0.2191, 0.6974, 0.5985], ["O", 0.2915, 0.2014, 0.6115], ["O", 0.5698, 0.1755, 0.7279], ["O", 0.4291, 0.6207, 0.5148], ["Lu", 0.5381, 0.7821, 0.5356], ["O", 0.2737, 0.8307, 0.7862], ["O", 0.8599, 0.8624, 0.9751], ["Lu", 0.0378, 0.6182, 0.6477], ["O", 0.3498, 0.1266, 0.8772], ["O", 0.9765, 0.325, 0.9612], ["O", 0.7919, 0.484, 0.5713], ["O", 0.1866, 0.2867, 0.7097], ["Lu", 0.0974, 0.1544, 0.6097], ["Lu", 0.8337, 0.8544, 0.7334], ["O", 0.0778, 0.3459, 0.608], ["O", 0.0458, 0.7327, 0.9482], ["O", 0.6732, 0.7167, 0.8741], ["O", 0.3803, 0.8814, 0.8794], ["O", 0.9341, 0.1196, 0.5789], ["O", 0.5631, 0.2868, 0.5923], ["O", 0.742, 0.1683, 0.5122], ["O", 0.0199, 0.0819, 0.6684], ["O", 0.8572, 0.6989, 0.7724], ["Lu", 0.3694, 0.0203, 0.6289], ["O", 0.3663, 0.3823, 0.9807], ["O", 0.9909, 0.1722, 0.8735], ["O", 0.7529, 0.0531, 0.946], ["O", 0.0135, 0.6008, 0.5755], ["Lu", 0.2624, 0.0356, 0.5184], ["O", 0.7764, 0.0277, 0.7477], ["O", 0.4193, 0.0989, 0.5474], ["O", 0.618, 0.0265, 0.8752], ["O", 0.7414, 0.3633, 0.7369], ["Lu", 0.4912, 0.5195, 0.7048], ["Lu", 0.3884, 0.2928, 0.5555], ["Lu", 0.6065, 0.2664, 0.6638], ["O", 0.3034, 0.0628, 0.6968], ["O", 0.1952, 0.7458, 0.5065], ["Lu", 0.9399, 0.5673, 0.8132], ["O", 0.1408, 0.9645, 0.8679], ["Lu", 0.8286, 0.6798, 0.576], ["O", 0.9723, 0.4089, 0.782], ["O", 0.2631, 0.1611, 0.7924], ["O", 0.7669, 0.1568, 0.6719], ["O", 0.2705, 0.9848, 0.9515], ["O", 0.1093, 0.6227, 0.781], ["O", 0.4649, 0.8612, 0.5935], ["O", 0.7457, 0.5153, 0.8273], ["O", 0.4256, 0.3456, 0.6848], ["O", 0.6477, 0.4538, 0.6575], ["O", 0.5647, 0.8544, 0.943], ["Lu", 0.3501, 0.2868, 0.8344], ["O", 0.9296, 0.8541, 0.5757], ["Lu", 0.4518, 0.8141, 0.7557], ["Lu", 0.2331, 0.5726, 0.5442], ["O", 0.8279, 0.9619, 0.8506], ["Lu", 0.1684, 0.1344, 0.9079], ["Lu", 0.8504, 0.0207, 0.6352], ["O", 0.6338, 0.6784, 0.5829], ["Lu", 0.9616, 0.4153, 0.559], ["O", 0.6506, 0.8483, 0.7654], ["Lu", 0.3148, 0.9898, 0.8248], ["Lu", 0.4697, 0.0294, 0.9198], ["Lu", 0.5898, 0.7813, 0.6394], ["Lu", 0.6101, 0.01, 0.7011], ["O", 0.2226, 0.2211, 0.5111], ["O", 0.6779, 0.3212, 0.8782], ["O", 0.725, 0.9755, 0.5818], ["O", 0.3853, 0.7231, 0.9531], ["Lu", 0.3864, 0.2111, 0.7346], ["O", 0.1995, 0.9847, 0.5819], ["O", 0.6082, 0.6382, 0.9742], ["Lu", 0.6089, 0.4817, 0.5877], ["O", 0.2319, 0.4221, 0.8047], ["O", 0.327, 0.4515, 0.5856], ["Lu", 0.8426, 0.2041, 0.7397], ["Lu", 0.6639, 0.3511, 0.8012], ["Lu", 0.0648, 0.3198, 0.8324], ["Lu", 0.126, 0.7846, 0.7476], ["O", 0.7571, 0.1871, 0.8105], ["O", 0.375, 0.8908, 0.478], ["Lu", 0.6737, 0.5024, 0.8936], ["O", 0.216, 0.3231, 0.888], ["O", 0.9733, 0.4972, 0.6959], ["Lu", 0.1096, 0.8214, 0.5646], ["O", 0.7981, 0.5132, 0.9486], ["O", 0.7407, 0.8862, 0.6721], ["O", 0.5457, 0.0824, 0.639], ["O", 0.6357, 0.6071, 0.7351], ["O", 0.7254, 0.7394, 0.5095], ["Lu", 0.3035, 0.4835, 0.9139], ["Lu", 0.7851, 0.5267, 0.6983], ["Lu", 0.4771, 0.7158, 0.8835], ["O", 0.1222, 0.1451, 0.9814], ["O", 0.208, 0.5376, 0.6751], ["Lu", 0.6029, 0.1087, 0.5635]]}, "structure_after_r2scan": {"lattice_angstrom": [[11.106, 0.0, 0.0], [0.0, 11.106, 0.0], [0.0, 0.0, 30.229]], "sites_fractional": [["Si", 0.9944, 0.9689, 0.4516], ["Ge", 0.2613, 0.2818, 0.4565], ["Si", 0.9926, 0.4574, 0.4607], ["Ge", 0.2625, 0.77, 0.453], ["Si", 0.4947, 0.9678, 0.4586], ["Ge", 0.767, 0.2573, 0.4645], ["Si", 0.463, 0.494, 0.4834], ["Ge", 0.7666, 0.7677, 0.4545], ["Si", 0.1185, 0.3713, 0.408], ["Ge", 0.3947, 0.1339, 0.418], ["Si", 0.1263, 0.872, 0.4055], ["Ge", 0.3901, 0.6167, 0.4174], ["Si", 0.6142, 0.3834, 0.4244], ["Ge", 0.885, 0.1268, 0.4148], ["Si", 0.6201, 0.8681, 0.4081], ["Ge", 0.8875, 0.6151, 0.4179], ["Si", 0.0004, 0.245, 0.365], ["Ge", 0.2559, 0.0108, 0.3681], ["Si", 0.0001, 0.7416, 0.3664], ["Ge", 0.25, 0.5054, 0.3679], ["Si", 0.5138, 0.2573, 0.3696], ["Ge", 0.7491, 0.0043, 0.3677], ["Si", 0.4984, 0.743, 0.3657], ["Ge", 0.7441, 0.4968, 0.3716], ["Si", 0.1223, 0.125, 0.3215], ["Ge", 0.3778, 0.375, 0.3215], ["Si", 0.1223, 0.625, 0.3215], ["Ge", 0.3778, 0.875, 0.3215], ["Si", 0.6223, 0.125, 0.3215], ["Ge", 0.8778, 0.375, 0.3215], ["Si", 0.6223, 0.625, 0.3215], ["Ge", 0.8778, 0.875, 0.3215], ["Si", 0.0027, 0.0, 0.2755], ["Ge", 0.2472, 0.25, 0.2755], ["Si", 0.0027, 0.5, 0.2755], ["Ge", 0.2472, 0.75, 0.2755], ["Si", 0.5027, 0.0, 0.2755], ["Ge", 0.7472, 0.25, 0.2755], ["Si", 0.5027, 0.5, 0.2755], ["Ge", 0.7472, 0.75, 0.2755], ["Si", 0.1223, 0.375, 0.2296], ["Ge", 0.3778, 0.125, 0.2296], ["Si", 0.1223, 0.875, 0.2296], ["Ge", 0.3778, 0.625, 0.2296], ["Si", 0.6223, 0.375, 0.2296], ["Ge", 0.8778, 0.125, 0.2296], ["Si", 0.6223, 0.875, 0.2296], ["Ge", 0.8778, 0.625, 0.2296], ["Si", 0.0027, 0.25, 0.1837], ["Ge", 0.2472, 0.0, 0.1837], ["Si", 0.0027, 0.75, 0.1837], ["Ge", 0.2472, 0.5, 0.1837], ["Si", 0.5027, 0.25, 0.1837], ["Ge", 0.7472, 0.0, 0.1837], ["Si", 0.5027, 0.75, 0.1837], ["Ge", 0.7472, 0.5, 0.1837], ["Si", 0.1223, 0.125, 0.1378], ["Ge", 0.3778, 0.375, 0.1378], ["Si", 0.1223, 0.625, 0.1378], ["Ge", 0.3778, 0.875, 0.1378], ["Si", 0.6223, 0.125, 0.1378], ["Ge", 0.8778, 0.375, 0.1378], ["Si", 0.6223, 0.625, 0.1378], ["Ge", 0.8778, 0.875, 0.1378], ["Si", 0.9993, 0.0035, 0.0925], ["Ge", 0.247, 0.2479, 0.0962], ["Si", 0.9974, 0.5049, 0.0921], ["Ge", 0.2448, 0.75, 0.0899], ["Si", 0.5028, 0.0009, 0.0905], ["Ge", 0.7433, 0.2537, 0.0889], ["Si", 0.4998, 0.5037, 0.0913], ["Ge", 0.7411, 0.758, 0.0906], ["Si", 0.1201, 0.3695, 0.0531], ["Ge", 0.3771, 0.1347, 0.048], ["Si", 0.1082, 0.8751, 0.0444], ["Ge", 0.3908, 0.6408, 0.0439], ["Si", 0.6124, 0.379, 0.0412], ["Ge", 0.8851, 0.1322, 0.0449], ["Si", 0.6117, 0.8752, 0.0402], ["Ge", 0.8794, 0.6376, 0.0447], ["Si", 0.0254, 0.2457, 0.0015], ["Ge", 0.2254, 0.0237, 0.0064], ["Si", 0.9748, 0.7759, 0.9924], ["Ge", 0.2616, 0.4847, 0.0135], ["Si", 0.4648, 0.2732, 0.9967], ["Ge", 0.7707, 0.9901, 0.0006], ["Si", 0.5096, 0.749, 0.9818], ["Ge", 0.7221, 0.5392, 0.0016], ["O", 0.4721, 0.6714, 0.8137], ["O", 0.4658, 0.335, 0.7894], ["Lu", 0.9874, 0.0111, 0.8243], ["Lu", 0.2962, 0.6989, 0.6597], ["O", 0.8907, 0.3651, 0.4833], ["O", 0.0037, 0.1618, 0.7789], ["Lu", 0.2852, 0.5977, 0.8046], ["O", 0.4836, 0.5091, 0.8946], ["O", 0.4646, 0.619, 0.646], ["O", 0.4989, 0.1858, 0.957], ["O", 0.2662, 0.6373, 0.8763], ["O", 0.5777, 0.9627, 0.5024], ["Lu", 0.122, 0.0976, 0.7248], ["Lu", 0.7764, 0.162, 0.8857], ["O", 0.1131, 0.7674, 0.6784], ["O", 0.8317, 0.6655, 0.6482], ["O", 0.3326, 0.413, 0.484], ["O", 0.8736, 0.8916, 0.4674], ["Lu", 0.855, 0.996, 0.5345], ["O", 0.1787, 0.5199, 0.964], ["Lu", 0.1088, 0.4443, 0.7338], ["Lu", 0.2214, 0.8043, 0.9133], ["O", 0.5357, 0.4176, 0.5207], ["O", 0.0047, 0.9137, 0.7613], ["Lu", 0.7328, 0.8762, 0.9062], ["O", 0.9916, 0.475, 0.8708], ["Lu", 0.6661, 0.6691, 0.7991], ["O", 0.3414, 0.6322, 0.7335], ["O", 0.4511, 0.8521, 0.6868], ["O", 0.0765, 0.4847, 0.5034], ["Lu", 0.6565, 0.0101, 0.806], ["O", 0.4725, 0.9828, 0.7802], ["Lu", 0.246, 0.3661, 0.6426], ["Lu", 0.9947, 0.5044, 0.9379], ["O", 0.0597, 0.9952, 0.499], ["O", 0.2174, 0.6912, 0.5961], ["O", 0.2854, 0.1976, 0.6096], ["O", 0.5592, 0.1766, 0.7258], ["O", 0.4247, 0.619, 0.5126], ["Lu", 0.5315, 0.7791, 0.535], ["O", 0.2722, 0.8171, 0.7853], ["O", 0.8593, 0.8583, 0.9753], ["Lu", 0.0249, 0.6131, 0.6479], ["O", 0.3445, 0.1163, 0.8756], ["O", 0.9773, 0.3234, 0.9609], ["O", 0.7838, 0.4799, 0.5704], ["O", 0.1744, 0.2785, 0.7075], ["Lu", 0.0912, 0.1446, 0.6114], ["Lu", 0.8243, 0.8513, 0.7325], ["O", 0.0699, 0.3367, 0.6074], ["O", 0.0407, 0.7233, 0.9484], ["O", 0.6694, 0.7129, 0.8741], ["O", 0.3783, 0.8733, 0.8785], ["O", 0.9289, 0.1136, 0.5804], ["O", 0.5575, 0.2817, 0.5908], ["O", 0.7385, 0.1669, 0.5117], ["O", 0.0113, 0.0679, 0.6691], ["O", 0.8422, 0.6731, 0.7623], ["Lu", 0.3655, 0.0201, 0.6268], ["O", 0.3656, 0.3783, 0.9811], ["O", 0.987, 0.1629, 0.8742], ["O", 0.7563, 0.0494, 0.9466], ["O", 0.0051, 0.5942, 0.5764], ["Lu", 0.2556, 0.0321, 0.5178], ["O", 0.7673, 0.0304, 0.7462], ["O", 0.4136, 0.0943, 0.5468], ["O", 0.6169, 0.0235, 0.8766], ["O", 0.7277, 0.3748, 0.7431], ["Lu", 0.4819, 0.5142, 0.7021], ["Lu", 0.385, 0.2895, 0.5533], ["Lu", 0.6006, 0.2628, 0.6626], ["O", 0.2979, 0.0604, 0.6948], ["O", 0.1923, 0.7452, 0.5052], ["Lu", 0.9289, 0.5565, 0.8099], ["O", 0.1382, 0.9539, 0.8674], ["Lu", 0.8207, 0.6762, 0.5752], ["O", 0.9621, 0.3964, 0.7804], ["O", 0.2567, 0.1456, 0.7895], ["O", 0.7746, 0.1856, 0.6725], ["O", 0.2673, 0.9794, 0.9512], ["O", 0.0998, 0.6145, 0.7803], ["O", 0.4613, 0.8612, 0.5927], ["O", 0.7395, 0.5106, 0.829], ["O", 0.4143, 0.3421, 0.6821], ["O", 0.6413, 0.4533, 0.6587], ["O", 0.5612, 0.8511, 0.9439], ["Lu", 0.336, 0.2732, 0.8322], ["O", 0.9242, 0.8414, 0.5691], ["Lu", 0.4524, 0.79, 0.7545], ["Lu", 0.2327, 0.5682, 0.5418], ["O", 0.8238, 0.9489, 0.8496], ["Lu", 0.1645, 0.1245, 0.9073], ["Lu", 0.8332, 0.035, 0.6389], ["O", 0.6265, 0.6761, 0.5822], ["Lu", 0.9551, 0.4119, 0.5593], ["O", 0.6539, 0.8419, 0.769], ["Lu", 0.3157, 0.9766, 0.8223], ["Lu", 0.4651, 0.0232, 0.9193], ["Lu", 0.5832, 0.7775, 0.6396], ["Lu", 0.5846, 0.0019, 0.7058], ["O", 0.2217, 0.2176, 0.5084], ["O", 0.6816, 0.3205, 0.8821], ["O", 0.7221, 0.9742, 0.5824], ["O", 0.3827, 0.7202, 0.9531], ["Lu", 0.3754, 0.2121, 0.7321], ["O", 0.1936, 0.9802, 0.5814], ["O", 0.609, 0.6356, 0.9747], ["Lu", 0.6013, 0.4793, 0.588], ["O", 0.2186, 0.4096, 0.8029], ["O", 0.3197, 0.4458, 0.5834], ["Lu", 0.8335, 0.2128, 0.7424], ["Lu", 0.6504, 0.3468, 0.8056], ["Lu", 0.0551, 0.3132, 0.8326], ["Lu", 0.1223, 0.7756, 0.7466], ["O", 0.7484, 0.1844, 0.8126], ["O", 0.3683, 0.8932, 0.476], ["Lu", 0.6753, 0.5026, 0.8965], ["O", 0.21, 0.3146, 0.8875], ["O", 0.9594, 0.489, 0.6948], ["Lu", 0.1058, 0.8159, 0.5639], ["O", 0.8025, 0.5159, 0.9504], ["O", 0.7251, 0.8925, 0.6735], ["O", 0.5449, 0.0763, 0.6398], ["O", 0.6091, 0.6256, 0.7327], ["O", 0.7181, 0.7361, 0.5083], ["Lu", 0.3049, 0.4717, 0.9139], ["Lu", 0.775, 0.5346, 0.7019], ["Lu", 0.4744, 0.7072, 0.8841], ["O", 0.1227, 0.143, 0.9813], ["O", 0.1949, 0.5315, 0.6737], ["Lu", 0.5981, 0.1029, 0.5623]]}, "definitions": "The barrier for holes is the channel's valence edge less the insulator's, and that for electrons is the insulator's conduction edge less the channel's. By our own rule, the glass's valence edge passes over one filled level for every 20 anions, which in oxides usually puts it 0.2 to 0.7 eV under the highest, and with nitrogen can put it further. Its conduction edge passes over up to as many empty levels that are spread over fewer than ten atoms.", "run_times": ["r²SCAN and HSE06 on the channel's crystal in our DFT code (8 atoms): 40 s on 16 vCPUs (AMD EPYC).", "melt, quench and vibrations of the glass with PET-MAD, 6 runs (100 atoms): 776 to 1,995 s each on 4 vCPUs (AMD EPYC, Intel Xeon).", "r²SCAN relaxation of the glass in our DFT code, 6 runs (100 atoms): 135 to 831 s each on 16 vCPUs (AMD EPYC).", "levels of the glass in our DFT code, once with HSE06 and twice with dielectric-dependent PBE0, 6 runs (100 atoms): 531 to 915 s each on 16 vCPUs (AMD EPYC, Intel Xeon).", "melt and quench of the insulator on the channel with PET-MAD, 10 runs (219 atoms): 887 to 3,743 s each on 16 vCPUs (AMD EPYC, Intel Xeon).", "r²SCAN relaxation of the stack in our DFT code, 10 runs (219 atoms): 185 to 736 s each on 16 vCPUs (AMD EPYC, Intel Xeon)."]}